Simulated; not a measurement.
{"formula": "Ru2CrGe", "space_group": "Fm-3m", "property": "magnetocrystalline anisotropy and orbital moments", "method": {"name": "r²SCAN with spin–orbit coupling, in the projected form, by second variation", "program": "dft", "known_error": "Our tests hardly cover such a crystal, and so don't give its error. r²SCAN has no unique form for spins that can tilt. On 60 random magnets with small cells, in the DFT code but with older PAW data and coarser k-meshes, the spin–orbit part in its multicollinear form, which we trust less, differed from the projected form's by a median of 21%, and had the other sign for 6. In the projected form, second variation came within 10% of self-consistent runs for 56 of the 58 of those that had both."}, "notes": ["These values belong to the calculated collinear order, which may well not be the real one, and another order would have others.", "The anisotropy is for 0 K, and includes the dipolar energy. We haven't tested the orbital moments against measurements.", "The remaining notes are on the crystal's structure and ground state.", "r²SCAN can choose the wrong magnetic order, or give one to a crystal that really has none."], "caution": "Some of these results are doubtful; see the notes after them.", "structure": {"cell": {"a": 5.964}, "sites": [["Ru", "8c", 0.25, 0.25, 0.25], ["Cr", "4a", 0, 0, 0], ["Ge", "4b", 0.5, 0.5, 0.5]], "relaxed_in": "r²SCAN", "starting_structure": "a calculated one from the Materials Project"}, "values": {"anisotropy_constant_MJ_per_m3": 0.011, "anisotropy_energy_meV_per_magnetic_atom": 0.0036, "easy_axis": "c", "direction_is_clear_of_the_known_error": false, "orbital_moments_μB": {"spins along c": {"Cr": -0.004}, "spins along a": {"Cr": -0.004}}}, "ground_state": {"method": "r²SCAN", "program": "dft", "energy_above_hull_meV_per_atom": 0, "magnetic_order": "antiferromagnetic"}, "notes_on_the_results": {"notes": ["In the calculated order, spins are opposed in 2/3 of the Cr–Cr pairs at 4.22 Å and in 1/3 at 5.96 Å. The real crystal's pattern can be another.", "These values may be far off, even in sign, since it is an insulator whose Cr has 2 of one spin's d orbitals, and none of the other's, over 80% full.", "Spin–orbit coupling is added to the collinear state by second variation. In r²SCAN the spin moments within atomic spheres are Cr ±2.31 μB. Without spin–orbit coupling, and on a rough k-mesh, the gap is about 0.1 eV.", "The easy axis comes out as c. Spins at right angles to it, along a, cost 0.0036 meV per magnetic atom more, so K = 0.0107 MJ/m³, to within about 0.0023 from the k-points and their smearing. K is less than semilocal functionals usually miss by in an insulator, so which direction is easier isn't settled. The order has less symmetry than the crystal, and this is for the domain whose spins are reversed by the shortest step along c and kept by that along a.", "In meV per magnetic atom, the energy along a less that along c is made of −0.0033 from spin–orbit coupling in second variation and +0.0068 from the dipolar fields between the atoms (without a sample's shape). Half the change in each element's spin–orbit energy is Ru +0.0042, Cr −0.0078, Ge −0.0006. That splits what two elements cause together equally between them, and would add up to the first part if second order were exact.", "Orbital moments are means over a site's atoms, projected on orthogonalised (Löwdin) atomic orbitals, in second variation, and positive where parallel to the atom's spin.", "The dipolar part is summed over the spin density of the run without spin–orbit coupling. It leaves out each atom's field on itself, taking an atom to be all the points that lie nearest to it.", "In its projected form, r²SCAN sees the spin density only along the direction that is being tested, so a tilt of the spins away from that direction has no exchange field.", "The finest k-mesh has 600 points, with a smearing of 0.05 eV. The directions are compared by their free energies at that smearing. The PAW data and the cutoff, of 528 eV, are the defaults of the DFT code.", "The remaining notes are on the crystal's structure and ground state.", "Calculated moments can open a gap as narrow as this crystal's in one that is really a metal, as r²SCAN's do in TaSe₂, though a real gap may also be wider."]}, "run_times": {"this_property": ["r²SCAN single point (16 atoms, 75 k-points, spin-polarised): 16 s on 4 vCPUs (Intel Xeon).", "NumPy and SciPy, dipolar sum over the spin density: 12 s on 4 vCPUs (Intel Xeon).", "r²SCAN single point with force-theorem magnetic anisotropy, continued from the converged state (16 atoms, 75 k-points, 600-point k-mesh for the non-self-consistent bands, spin-polarised): 3.5 min on 4 vCPUs (Intel Xeon).", "Together these used 16 vCPU-minutes."]}}